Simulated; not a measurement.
{"material": "amorphous SiO₂/largely crystalline HfO₂ with an oxide layer of 75% Li and 25% Ta", "family": "dipole layers between amorphous silica and largely crystalline hafnia", "design": {"dopant": "Ta", "codopant": "Li", "share": 75}, "added_cations_1e14_per_cm2": {"Li": 5.44, "Ta": 1.81}, "method": "Learned potentials made this structure. NEP89 quenched the two films, and PET-MAD relaxed them, and then, with every mass set to 25 u, melted the middle of the stack at 5000 K, held it at 3200 K for 4.5 ps, cooled it to 1400 K in 9 ps and then to 100 K, and relaxed it. r²SCAN at 500 eV (PAW, Γ point, dipole correction) then relaxed it for up to 12 steps, towards 0.12 eV/Å. Atoms tagged 0 stayed where the potentials put them, and those tagged 2 moved as one body. The undoped stacks' and crystalline oxides' values were calculated beforehand in the DFT code, with the same PAW files. A threshold shift is the vacuum step of a blank, which is the same stack with a layer of HfO₂, less this stack's.", "check_against_measurements": "This method missed its check: for six elements, differences between mean shifts were 0.32 V off, where 0.25 was allowed and predicting no change gives 0.44. That supports a large change's direction, and not its size. The other quantities are unchecked. No measured shift was compared for Li.", "limits": "There is no silicon channel, gate metal or fixed charge, and the layer was put at the interface by hand. The potentials have no explicit long-range electrostatics. PET-MAD's energies favour large dipoles more than r²SCAN's do, so it probably exaggerates differences between layers. The slab's free faces can set its gap. The melt's height is fixed by an assumed volume for each oxide, which the added thickness mostly repeats.", "note": "This is one small glass. Its step scatters from glass to glass by 0.6 to 1.2 V, depending on the layer, so only the mean of many is a prediction. A state's shares are as the DFT code divides it among the atoms, and another division would give other shares.", "zero_of_the_shifts": "The blank only adds HfO₂ to HfO₂, which should shift nothing, yet its vacuum step lies 0.26 ± 0.05 V from that of the stack with no layer, for an unknown cause. So the zero of these shifts is unsure by about that much, and those from the blank were mostly more negative than the measured ones.", "threshold_shift_of_all_cells_V": {"mean": -0.899, "standard_error": 0.077, "cells": 127, "mean_from_the_stack_with_no_layer": -0.644}, "r2SCAN": {"vacuum_step_hafnia_less_silica_eV": -1.249, "slab_gap_eV": 3.971, "highest_filled_state_shares": {"O": 0.94, "Si": 0.05, "Hf": 0.0, "Ta": 0.0, "Li": 0.01}, "lowest_empty_state_shares": {"O": 0.4, "Si": 0.0, "Hf": 0.6, "Ta": 0.0, "Li": 0.0}, "threshold_shift_V": 0.281, "largest_force_left_eV_per_angstrom": 0.061, "dopants": {"Li": {"effective_coordination_number": 3.13, "oxygen_bond_angstrom": 1.968, "share_of_its_oxygens_on_Si": 0.47, "share_of_its_oxygens_on_Hf": 0.53}, "Ta": {"effective_coordination_number": 4.23, "oxygen_bond_angstrom": 1.887, "share_of_its_oxygens_on_Si": 0.33, "share_of_its_oxygens_on_Hf": 0.56}}, "Si_O_Si_bridges": 45, "oxygens_on_one_Si": 7, "O_O_bonds": 0}, "structure_from_the_learned_potentials": {"cell_angstrom": [10.5, 10.5, 28.0], "elements": "O O O Si O O Si O O Si Si Si O O Si Si O Si O Si O Si Si Si O O Si O Si O O O Si Si O O Si O O Si O O Si O O O O O O O O O O Si O Si Si O O Si O O O O O O O O Si O O O O Hf Hf O O O O O O O O Hf Hf O O Hf O O O Hf O O O O Hf Hf O O O O Hf O Hf O O O Hf O Hf Hf O O O O O Hf Hf Hf O O O Hf Hf O O Hf O Hf O O O Hf O Hf O O O O Hf O Hf O O O Ta O O Li Li O Li Li O Li O O Li Ta", "tags": "0110111100111100010000100000110111010111101111010000110011100111100010102121122122212112121111111122221112222122121112211221221112222211211222111111111111111111", "positions_angstrom": [[9.99, 1.163, 5.372], [6.68, 1.426, 10.627], [5.486, 9.554, 10.737], [6.334, 0.602, 7.161], [10.133, 8.461, 9.422], [7.724, 5.322, 12.413], [8.338, 3.935, 11.832], [10.49, 9.369, 12.096], [8.33, 4.993, 7.864], [7.31, 4.896, 9.128], [0.02, 1.89, 9.312], [4.456, 8.846, 9.814], [8.168, 9.708, 10.796], [0.301, 3.178, 10.196], [10.016, 8.405, 7.752], [2.273, 7.023, 6.982], [2.165, 5.665, 6.084], [7.46, 6.628, 11.493], [5.89, 4.426, 8.448], [10.462, 2.546, 6.161], [2.137, 4.033, 8.153], [7.879, 7.685, 5.938], [2.806, 5.32, 13.768], [8.198, 4.75, 6.247], [9.816, 9.944, 7.251], [5.176, 10.099, 6.609], [4.969, 8.501, 6.831], [7.59, 0.715, 6.143], [6.225, 1.979, 12.046], [7.068, 6.272, 9.959], [8.616, 7.689, 7.376], [3.703, 6.46, 13.018], [0.923, 4.106, 11.458], [9.533, 8.801, 10.937], [2.608, 6.528, 8.507], [7.974, 3.901, 10.243], [9.007, 10.452, 5.926], [3.726, 4.596, 10.128], [1.46, 5.218, 12.829], [7.713, 0.47, 9.878], [3.549, 1.932, 9.81], [3.49, 7.952, 6.387], [4.607, 7.582, 12.287], [8.876, 7.406, 11.549], [9.07, 1.281, 9.636], [4.98, 2.978, 11.795], [8.546, 9.016, 5.175], [9.914, 4.072, 12.243], [6.987, 0.029, 8.526], [0.841, 7.789, 7.031], [8.214, 6.169, 5.404], [1.482, 3.083, 5.8], [3.835, 7.634, 10.837], [3.66, 3.151, 10.883], [6.249, 7.796, 6.093], [5.566, 3.624, 7.049], [2.445, 5.138, 9.282], [6.219, 7.356, 12.229], [1.14, 0.779, 9.689], [2.477, 4.132, 6.568], [10.492, 2.224, 7.743], [7.556, 2.757, 12.622], [3.168, 9.772, 9.41], [2.877, 0.457, 11.787], [2.29, 5.692, 15.244], [5.664, 2.043, 7.361], [4.088, 3.887, 6.421], [4.992, 8.235, 8.42], [2.666, 0.605, 10.155], [6.736, 4.058, 6.0], [1.292, 5.401, 10.411], [9.41, 3.754, 5.817], [3.37, 0.386, 20.812], [0.922, 2.17, 16.787], [1.957, 5.643, 21.297], [0.348, 1.453, 15.046], [2.202, 9.035, 19.17], [8.578, 2.144, 22.776], [8.58, 9.14, 22.777], [9.859, 9.312, 18.688], [0.842, 0.393, 21.011], [6.093, 3.894, 21.012], [0.52, 9.144, 22.823], [4.35, 3.021, 15.52], [9.874, 0.392, 22.404], [10.3, 9.106, 15.733], [7.502, 0.173, 16.965], [1.958, 9.143, 21.297], [0.298, 4.155, 16.893], [8.579, 5.644, 22.779], [2.077, 7.46, 17.066], [6.076, 5.808, 17.77], [4.497, 8.88, 13.221], [10.229, 6.97, 17.686], [7.588, 5.759, 19.108], [2.134, 2.281, 19.185], [3.339, 7.244, 18.683], [6.131, 9.052, 17.262], [8.621, 7.387, 20.819], [3.328, 9.141, 22.77], [8.622, 0.388, 20.82], [0.519, 2.144, 22.824], [10.432, 10.227, 14.111], [10.083, 6.239, 15.102], [3.566, 3.804, 18.675], [6.094, 0.395, 21.011], [3.368, 3.89, 20.813], [0.84, 3.893, 21.009], [4.621, 7.393, 22.398], [5.157, 4.236, 17.044], [7.21, 9.144, 21.304], [1.956, 2.144, 21.296], [7.481, 7.407, 17.051], [5.767, 2.143, 22.825], [7.339, 9.113, 19.127], [5.83, 0.814, 13.102], [7.487, 2.098, 19.185], [4.621, 0.392, 22.397], [9.874, 3.892, 22.403], [6.902, 0.594, 14.965], [5.711, 9.63, 15.431], [0.843, 7.392, 21.01], [6.095, 7.394, 21.013], [0.89, 9.049, 17.44], [4.621, 3.893, 22.397], [5.768, 5.643, 22.825], [1.979, 9.712, 14.075], [8.555, 0.496, 18.68], [4.655, 9.651, 18.372], [7.208, 2.144, 21.303], [3.326, 2.141, 22.767], [3.328, 5.644, 22.768], [0.521, 5.642, 22.823], [9.874, 7.392, 22.402], [4.895, 7.331, 17.301], [8.668, 7.529, 18.755], [3.37, 7.389, 20.812], [2.23, 5.563, 19.008], [1.896, 0.327, 17.238], [8.619, 3.891, 20.82], [7.209, 5.644, 21.305], [5.768, 9.145, 22.824], [3.314, 0.547, 18.737], [2.77, 3.175, 16.796], [2.273, 3.172, 11.738], [4.727, 5.616, 19.169], [0.776, 5.883, 16.417], [9.955, 1.725, 18.043], [8.461, 10.445, 13.962], [6.294, 2.25, 17.723], [9.077, 3.345, 19.057], [4.611, 2.043, 18.503], [6.587, 9.59, 12.133], [9.013, 7.637, 15.736], [3.695, 1.277, 14.791], [2.086, 6.811, 11.497], [3.826, 4.098, 13.992], [6.232, 2.333, 15.628], [10.119, 5.644, 13.384], [3.505, 10.46, 13.482]]}, "structure_after_r2SCAN": {"cell_angstrom": [10.5, 10.5, 28.0], "elements": "O O O Si O O Si O O Si Si Si O O Si Si O Si O Si O Si Si Si O O Si O Si O O O Si Si O O Si O O Si O O Si O O O O O O O O O O Si O Si Si O O Si O O O O O O O O Si O O O O Hf Hf O O O O O O O O Hf Hf O O Hf O O O Hf O O O O Hf Hf O O O O Hf O Hf O O O Hf O Hf Hf O O O O O Hf Hf Hf O O O Hf Hf O O Hf O Hf O O O Hf O Hf O O O O Hf O Hf O O O Ta O O Li Li O Li Li O Li O O Li Ta", "tags": "0110111100111100010000100000110111010111101111010000110011100111100010102121122122212112121111111122221112222122121112211221221112222211211222111111111111111111", "positions_angstrom": [[9.99, 1.163, 5.372], [6.573, 1.43, 10.594], [5.522, 9.405, 10.762], [6.334, 0.602, 7.161], [10.081, 8.44, 9.427], [7.766, 5.304, 12.412], [8.287, 3.882, 11.822], [10.39, 9.384, 12.072], [8.33, 4.993, 7.864], [7.31, 4.896, 9.128], [0.007, 1.893, 9.314], [4.439, 8.823, 9.815], [8.135, 9.776, 10.782], [0.325, 3.193, 10.16], [10.016, 8.405, 7.752], [2.273, 7.023, 6.982], [2.165, 5.665, 6.084], [7.355, 6.596, 11.513], [5.89, 4.426, 8.448], [10.462, 2.546, 6.161], [2.137, 4.033, 8.153], [7.879, 7.685, 5.938], [2.576, 5.436, 13.769], [8.198, 4.75, 6.247], [9.816, 9.944, 7.251], [5.176, 10.099, 6.609], [4.969, 8.501, 6.831], [7.59, 0.715, 6.143], [6.113, 2.01, 12.004], [7.044, 6.257, 9.96], [8.616, 7.689, 7.376], [3.381, 6.618, 12.992], [0.859, 4.113, 11.461], [9.437, 8.808, 10.916], [2.608, 6.528, 8.507], [7.938, 3.88, 10.236], [9.007, 10.452, 5.926], [3.666, 4.611, 10.144], [1.256, 5.241, 12.817], [7.678, 0.524, 9.872], [3.489, 1.924, 9.917], [3.49, 7.952, 6.387], [4.47, 7.585, 12.254], [8.712, 7.475, 11.577], [9.023, 1.36, 9.645], [4.944, 3.092, 11.792], [8.546, 9.016, 5.175], [9.855, 3.926, 12.227], [6.987, 0.029, 8.526], [0.841, 7.789, 7.031], [8.214, 6.169, 5.404], [1.482, 3.083, 5.8], [3.74, 7.627, 10.784], [3.586, 3.189, 10.929], [6.249, 7.796, 6.093], [5.566, 3.624, 7.049], [2.398, 5.148, 9.286], [6.032, 7.125, 12.267], [1.094, 0.755, 9.728], [2.477, 4.132, 6.568], [10.492, 2.224, 7.743], [7.465, 2.728, 12.606], [3.199, 9.817, 9.421], [2.789, 0.342, 11.85], [2.009, 5.732, 15.243], [5.664, 2.043, 7.361], [4.088, 3.887, 6.421], [4.992, 8.235, 8.42], [2.619, 0.58, 10.232], [6.736, 4.058, 6.0], [1.233, 5.414, 10.399], [9.41, 3.754, 5.817], [2.908, 0.457, 20.618], [0.559, 2.238, 16.669], [1.496, 5.713, 21.103], [0.015, 1.517, 14.918], [1.719, 9.115, 19.02], [8.117, 2.215, 22.583], [8.119, 9.211, 22.584], [9.39, 9.385, 18.54], [0.381, 0.464, 20.818], [5.632, 3.965, 20.818], [0.059, 9.214, 22.63], [4.053, 3.084, 15.415], [9.412, 0.463, 22.21], [9.939, 9.131, 15.582], [7.136, 0.097, 16.777], [1.497, 9.213, 21.103], [-0.089, 4.191, 16.865], [8.118, 5.715, 22.585], [1.691, 7.599, 16.913], [5.67, 5.881, 17.578], [4.451, 8.883, 13.179], [9.839, 7.055, 17.58], [7.148, 5.846, 18.922], [1.72, 2.331, 18.979], [2.984, 7.407, 18.462], [5.64, 9.104, 17.083], [8.16, 7.458, 20.626], [2.867, 9.211, 22.576], [8.161, 0.459, 20.627], [0.058, 2.214, 22.631], [10.169, 10.269, 14.007], [9.814, 6.238, 15.058], [3.147, 3.893, 18.489], [5.633, 0.466, 20.818], [2.907, 3.961, 20.62], [0.379, 3.963, 20.815], [4.16, 7.463, 22.205], [4.839, 4.206, 17.016], [6.748, 9.215, 21.111], [1.495, 2.215, 21.102], [7.056, 7.514, 16.854], [5.306, 2.214, 22.631], [6.842, 9.178, 18.94], [5.628, 0.858, 13.023], [7.053, 2.173, 18.985], [4.16, 0.463, 22.203], [9.412, 3.963, 22.209], [6.605, 0.686, 14.88], [5.066, 9.976, 15.362], [0.382, 7.463, 20.817], [5.633, 7.465, 20.82], [0.452, 9.131, 17.313], [4.16, 3.963, 22.204], [5.307, 5.713, 22.632], [1.776, 9.699, 14.139], [8.111, 0.56, 18.5], [4.134, 9.481, 18.298], [6.747, 2.215, 21.11], [2.865, 2.212, 22.573], [2.867, 5.715, 22.575], [0.06, 5.712, 22.63], [9.412, 7.463, 22.209], [4.478, 7.366, 16.989], [8.226, 7.625, 18.566], [2.909, 7.459, 20.618], [1.822, 5.621, 18.69], [1.515, 0.381, 17.069], [8.157, 3.962, 20.627], [6.748, 5.714, 21.112], [5.307, 9.216, 22.631], [2.902, 0.581, 18.56], [2.408, 3.278, 16.624], [2.216, 3.21, 11.801], [4.311, 5.763, 18.968], [0.475, 5.913, 16.411], [9.535, 1.73, 17.846], [8.162, 10.427, 13.877], [5.87, 2.497, 17.588], [8.621, 3.43, 18.836], [4.189, 2.025, 18.25], [6.558, 9.672, 12.18], [8.7, 7.649, 15.591], [3.326, 1.454, 14.621], [1.955, 6.884, 11.481], [3.695, 4.298, 13.96], [5.977, 2.437, 15.493], [9.887, 5.566, 13.366], [3.35, 10.388, 13.604]]}, "run_times": ["melt and quench of 2 cells with the learned potential PET-MAD, 64 runs (160 atoms): 2,686 to 5,239 s each on 4 vCPUs (AMD EPYC, Intel Xeon).", "r²SCAN relaxation, 127 runs (160 atoms): 99 to 911 s each on 16 vCPUs (AMD EPYC, Intel Xeon).", "HSE06 single point, 3 runs (160 atoms): 622 to 738 s each on 16 vCPUs (Intel Xeon)."]}